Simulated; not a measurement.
{"formula": "Sr2Ge3O8", "space_group": "C2/m", "property": "doping limits", "method": {"name": "r²SCAN supercells of the charged native defects, at one k-point, corrected for their size, and set against HSE06's band edges", "program": "VASP 6.6.1, with our DFT code for the band edges and the permittivity, and pydefect 0.10.1 for the correction", "known_error": "Where two crystals' limits differed by 0.75 eV or more, the one with the lower value had reached the higher measured carrier density in 26 of 26 p-type pairs, mostly against three oxides, and 36 of 47 n-type ones, and in wide gaps the limits can be too hopeful by 0.7 eV or more."}, "notes": ["The limits are from vacancies of Sr, Ge and O; interstitial Sr, Ge and O; the antisites O on Sr, O on Ge, Sr on O, Ge on O and Ge on Sr. Net charges are in brackets, with any spin. With its electrons paired, each is taken at its usual charges, or, if it has none, at growing charges of both signs, up to one that is too great for it, and beyond 4 only as far as its ions' full charges lead. Unpaired electrons are tried where one of those states has a level for them. A listed state needn't be the defect's stable one anywhere in the gap, and at a high charge may include carriers that the host traps beside it. The supercell has 78 atoms, and its images lie 9.9 Å apart. There, at one mean-value k-point, away from Γ, VASP relaxed 117 defect structures with PBEsol, and then, with r²SCAN, each defect's best at each charge that it held. A relaxation stops, often at its first step in the second functional, once it is predicted to gain under 4 meV more in the first or 8 meV in the second, and that gain is counted. One that runs out of steps may have up to 50 meV left. The size correction (after Kumagai and Oba) uses a static permittivity of 8.1 to 15.4 by axis.", "A limit is the Fermi level at which the first of these native defects costs nothing, and says nothing of whether a dopant dissolves or is shallow.", "The remaining notes are on the crystal's structure and ground state.", "The gap in r²SCAN is typically 20 to 30% too narrow, by our tests."], "caution": "Some of these results are doubtful; see the notes after them.", "structure": {"cell": {"a": 11.768, "b": 5.973, "c": 4.969, "beta": 109.83}, "sites": [["Sr", "4i", 0.2778, 0, 0.8312], ["Ge", "2a", 0, 0, 0], ["Ge", "4h", 0, 0.2639, 0.5], ["O", "4i", 0.0936, 0, 0.3969], ["O", "4i", 0.3983, 0, 0.5256], ["O", "8j", 0.0904, 0.218, 0.8828]], "relaxed_in": "r²SCAN", "starting_structure": "a calculated one from the Alexandria database"}, "values": {"host_band_gap_eV": 4.67, "p_type_limit_above_valence_band_eV": 1.52, "n_type_limit_below_conduction_band_eV": 0.43, "growth_for_these_limits": "the best for each doping"}, "ground_state": {"method": "r²SCAN", "program": "our DFT code", "energy_above_hull_meV_per_atom": 51, "magnetic_order": "none"}, "notes_on_the_results": {"notes": ["Aligned by the mean electrostatic potential, HSE06's valence-band top lies 0.86 eV below r²SCAN's, and its conduction-band bottom 0.32 eV above r²SCAN's, whose gap is 3.49 eV with the supercell's settings. The chemical potentials are bounded by the crystal's competing phases, calculated in our DFT code with r²SCAN at 0 K, and by O₂ at 1000 K and 1 bar, with free energies from CODATA and the NIST-JANAF tables. Any lower form of its own formula is ignored. These energies put the crystal 51 meV per atom above its competing phases of other formulas, so it is taken as level with them, which narrows the chemical potentials' range or fixes them. No growth is in equilibrium with so unstable a crystal. Its own atoms' chemical potentials are on average 0.05 eV higher than those that are used, and one element's may be many times that, which could shift a limit either way.", "p-type limit: 1.52 eV, counted from the valence-band top into the gap. With the Fermi level there, Ge on Sr (2+) costs nothing. This is with chemical potentials, counted from the elements at 0 K, of −6.02 eV for Sr, −3.28 eV for Ge and −1.10 eV for O, in equilibrium with O₂ gas at 1000 K and 1 bar, solid SrGeO₃ from the Materials Project and solid SrGe₄O₉ from the Materials Project.", "In that growth, with the Fermi level at the valence-band top, the formation energies, in the order in which the donors would pin it, are −3.04 eV for Ge on Sr (2+), −2.44 eV for the O vacancy (2+), −3.60 eV for Ge on Sr (3+, spin 1/2), −4.70 eV for interstitial Ge (4+), −4.79 eV for Ge on O (6+), −2.20 eV for Ge on O (5+, spin 1/2), −1.07 eV for interstitial Ge (3+, spin 1/2), −1.20 eV for Ge on O (4+), 0.53 eV for interstitial Sr (2+), 1.09 eV for Sr on O (3+, spin 1/2), 1.53 eV for Ge on O (3+, spin 1/2), 1.94 eV for O on Sr (3+, spin 1/2), 0.67 eV for the O vacancy (+, spin 1/2), 1.76 eV for interstitial Ge (2+), 2.43 eV for O on Sr (2+, spin 1), 3.73 eV for Sr on O (2+), 3.88 eV for Ge on O (2+), 5.58 eV for O on Ge (2+, spin 1), 3.36 eV for O on Sr (+, spin 1/2) and 6.52 eV for O on Ge (+, spin 1/2). For Sr on O (4+) there is only a rough estimate from PBEsol, by which it would pin the Fermi level later. Ge on Sr (2+) has 6 O at 1.86 to 2.04 Å, where Sr had 6 O at 2.40 to 2.65 Å (of which 3 O are now 4.38 to 4.64 Å away), and lies 2.1 Å off the site.", "n-type limit: 0.43 eV, counted from the conduction-band bottom into the gap. With the Fermi level there, the Sr vacancy (2−) costs nothing. This is with chemical potentials, counted from the elements at 0 K, of −4.38 eV for Sr, 0.00 eV for Ge and −2.74 eV for O, in equilibrium with elemental Ge, solid SrGeO₃ from the Materials Project and solid SrGe₄O₉ from the Materials Project.", "In that growth, with the Fermi level at the conduction-band bottom, the formation energies, in the order in which the acceptors would pin it, are −0.86 eV for the Sr vacancy (2−), −0.37 eV for the Ge vacancy (4−), 0.61 eV for interstitial O (2−), 1.56 eV for the Ge vacancy (3−, spin 1/2), 2.82 eV for O on Ge (4−), 2.27 eV for O on Sr (3−, spin 1/2), 3.72 eV for Ge on O (4−), 3.70 eV for Ge on O (3−, spin 1/2), 4.48 eV for O on Ge (3−, spin 1/2), 3.63 eV for Ge on O (2−), 3.87 eV for O on Sr (2−), 9.76 eV for Sr on O (4−), 2.56 eV for interstitial O (−, spin 1/2), 8.66 eV for Sr on O (3−, spin 1/2), 3.25 eV for the Sr vacancy (−, spin 1/2), 6.59 eV for O on Ge (2−), 3.46 eV for Ge on O (−, spin 1/2), 7.69 eV for Sr on O (2−), 5.93 eV for O on Sr (−, spin 1/2) and 9.22 eV for O on Ge (−, spin 1/2). Where a defect costs more at a greater charge, by these energies it never takes that charge with the Fermi level in the gap. For O on Sr (4−), O on Ge (6−) and Sr on O (−) there is only a rough estimate from PBEsol, by which each would pin the Fermi level later. Around the Sr vacancy (2−), its 6 nearest O (at first 2.40 to 2.65 Å away) move about 0.1 Å outwards.", "HSE06 often falls short in a gap this wide. DD-RSH-CAM, a hybrid whose exact exchange follows the crystal's screening in r²SCAN, puts the band edges 6.5 eV apart, by our DFT code and without spin–orbit coupling. In oxides that is often 0.5 eV or more too wide. With its edges in place of HSE06's, the same defects would give a p-type limit of 2.82 eV and an n-type limit of 0.93 eV. In our tests on four oxides and nitrides, published n-type limits lay within about 0.2 eV of DD-RSH-CAM's, and three p-type ones between the two hybrids'.", "O on Sr (4+), O on Ge (4+) and O on Ge (3+) are left out, since each doesn't hold that charge here, and takes electrons from the valence band or from distant atoms. Whether a defect holds a charge was tested only in PBEsol or r²SCAN, so a state that is left out might be held with the Fermi level between r²SCAN's band edge and HSE06's. A hole or an electron in a wide orbital that is made of a band's own states is taken to move with that band's edge from r²SCAN to HSE06. The formation energies above include that change, which is 0.86 eV for the Sr vacancy (−, spin 1/2)."]}, "run_times": {"this_property": ["Our DFT code, r²SCAN single point (13 atoms, 60 k-points): 10 s on 4 vCPUs (Intel Xeon).", "Our DFT code, HSE06 single point with band energies (13 atoms, 32 k-points, bands at 2 k-points): 39 s on 16 vCPUs (Intel Xeon).", "Our DFT code, r²SCAN single point with band energies (13 atoms, 135 k-points, bands at 4 k-points): 15 s on 4 vCPUs (Intel Xeon).", "Our DFT code, r²SCAN DFPT Γ-point phonons, permittivity and Born charges with their ground state (13 atoms, 60 k-points, further k-points of its own for the field's response): 25 s on 16 vCPUs (AMD EPYC).", "pydefect, finite-size charge corrections, 162 runs: 2 to 4 s each on 4 vCPUs, summing to 6.3 min.", "Our DFT code, r²SCAN DFPT permittivity and Born charges with their ground state (13 atoms, 60 k-points, further k-points of its own for the field's response): 11 s on 16 vCPUs (AMD EPYC).", "Our DFT code, RPA@r²SCAN dielectric matrix at one q-point with its ground state (13 atoms, 4 k-points, 685 empty bands, 150 eV screening cutoff): 15 s on 16 vCPUs (Intel Xeon).", "Our DFT code, DD-RSH-CAM single point (13 atoms, 32 k-points): 27 s on 16 vCPUs (Intel Xeon).", "Our DFT code, DD-RSH-CAM's screened stand-in single point with band energies (13 atoms, 32 k-points, bands at 2 k-points): 33 s on 16 vCPUs (Intel Xeon).", "Its runs, timed or not, include those on the perfect crystal, and any on an element, but not those behind its hull of competing phases."]}}